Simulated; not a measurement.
{"formula": "Ta2Co3Au2", "space_group": "R-3m", "property": "magnetocrystalline anisotropy and orbital moments", "method": {"name": "r²SCAN with spin–orbit coupling, in the projected form, by second variation, summed by tetrahedra", "program": "dft", "known_error": "On 20 ferromagnetic metals in our tests, given their measured structures and orders, it had the measured easy direction for 16 and the anisotropy constant within a factor of two for 10, but another order can reverse its sign. r²SCAN has no unique form for spins that can tilt. On 60 random magnets with small cells, in the DFT code but with smearing, older PAW data and coarser k-meshes, the spin–orbit part in its multicollinear form, which we trust less, differed from the projected form's by a median of 21%, and had the other sign for 6. In the projected form, second variation came within 10% of self-consistent runs for 56 of the 58 of those that had both."}, "notes": ["With so heavy an element, second variation can be a third off a self-consistent result.", "The anisotropy is for 0 K, and includes the dipolar energy. We haven't tested the orbital moments against measurements.", "The remaining notes are on the crystal's structure and ground state.", "r²SCAN puts the magnetic metals Cr, Fe and Co too low in energy beside many of their compounds, so one that has been made can seem unstable, most of all where that element is among its competing phases.", "r²SCAN can give a metal moments that are too large, or that the real one lacks, and can choose the wrong order."], "caution": "The crystal's structure or ground state is in some doubt; see the notes after the results.", "values": {"anisotropy_constant_MJ_per_m3": 4.54, "anisotropy_energy_meV_per_magnetic_atom": 0.99, "easy_axis": "c", "direction_is_clear_of_the_k_point_error": true, "spin_magnetisation_T": 0.2, "orbital_moments_μB": {"spins along c": {"Ta": -0.012, "Co1": 0.094, "Co2": 0.035, "Au": 0.014}, "spins along a": {"Ta": -0.004, "Co1": 0.072, "Co2": 0.067, "Au": 0.008}}}, "structure": {"cell": {"a": 4.274, "c": 19.97}, "sites": [["Ta", "6c", 0, 0, 0.3844], ["Co", "3a", 0, 0, 0], ["Co", "6c", 0, 0, 0.2618], ["Au", "6c", 0, 0, 0.1303]], "relaxed_in": "r²SCAN", "starting_structure": "a calculated one from the Alexandria database"}, "ground_state": {"method": "r²SCAN", "program": "dft", "energy_above_hull_meV_per_atom": 63, "magnetic_order": "ferrimagnetic", "kind_of_order_is_decided_in_this_method": false}, "notes_on_the_results": {"notes": ["In the calculated order, spins are opposed in half of the Co1–Co2 pairs at 2.85 Å and in all of the Co2–Co2 pairs at 3.78 Å. An element's sites are numbered as they come in the structure. The real crystal's pattern can be another.", "Spin–orbit coupling is added to the collinear state by second variation. In r²SCAN the spin moments within atomic spheres are Ta ±0.08; Co1 1.67; Co2 1.17 and −0.89 μB.", "The easy axis is c. Spins at right angles to it, along a, cost 0.99 meV per magnetic atom more, so K = 4.54 MJ/m³, to within about 0.06 from the k-points and how they are summed.", "In meV per magnetic atom, the energy along a less that along c is made of +0.99 from spin–orbit coupling in second variation with smearing, +0.01 from removing the smearing and +0.00 from the dipolar fields between the atoms (without a sample's shape). Half the change in each element's spin–orbit energy is Ta +0.40, Co −0.04, Au +0.60. That splits what two elements cause together equally between them, and would add up to the first part if second order were exact.", "Orbital moments are means over a site's atoms, projected on orthogonalised (Löwdin) atomic orbitals, in second variation, and positive where parallel to the atom's spin.", "The anisotropy field 2|K|/M would be 57.2 T and the hardness 11.99, but no field, magnetic hardness or energy product is given as a value where μ₀M is under 0.2 T.", "The dipolar part is summed over the spin density of the run without spin–orbit coupling. It leaves out each atom's field on itself, taking an atom to be all the points that lie nearest to it.", "In its projected form, r²SCAN sees the spin density only along the direction that is being tested, so a tilt of the spins away from that direction has no exchange field.", "The finest k-mesh has 3,136 points. The directions' energies are summed on it by tetrahedra, which have no smearing but converge more slowly with the k-mesh. The density, the spin and orbital moments and the elements' shares have a Gaussian smearing of 0.1 eV. The PAW data and the cutoff, of 561 eV, are the defaults of the DFT code.", "The remaining notes are on the crystal's structure and ground state.", "The magnetic order is undecided, since most of the net moment is that of Co spins, alone or in chains or layers, on which the other spins' couplings largely cancel, and no order was obtained that differs only in that these alternate.", "In its magnetic order, a distortion shifts atoms by up to 0.02 Å, which is averaged out in the structure that is given."]}, "run_times": {"this_property": ["r²SCAN single point (7 atoms, 392 k-points, spin-polarised): 35 s on 4 vCPUs (Intel Xeon).", "NumPy and SciPy, dipolar sum over the spin density: 3 s on 4 vCPUs (Intel Xeon).", "r²SCAN single point with force-theorem magnetic anisotropy, continued from the converged state, 2 runs (7 atoms, 392 k-points, spin-polarised): 85 s and 4.7 min (3,136-point k-mesh for the non-self-consistent bands) on 4 vCPUs (Intel Xeon).", "Together these used 27 vCPU-minutes."]}}